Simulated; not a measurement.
{"formula": "Nb2SiTe4", "space_group": "P2_1/c", "property": "point defect", "of": {"defect": "Br on Te's site", "site": ["Te", "4e", 0.1156, 0.733, 0.8808]}, "method": {"name": "DD-RSH-CAM supercell at one k-point, with the atoms held where r²SCAN+rVV10 left them after a search in PBEsol, and corrected for its size", "program": "VASP 6.6.1, with our DFT code for the band gap and the permittivities, our DFT code for the step to the valence-band top, and pydefect 0.10.1 for the correction", "known_error": "Seventeen donors' levels were 0.19 eV from measured ones on average, but the six deeper than 0.1 eV were 0.4 off and the worst 1.7. Any check of this hybrid's levels against measurement, here or in the notes, used r²SCAN's step from the supercell's highest filled level to the valence-band top. None was repeated with the hybrid's own step, which is used here. That step is calculated in our DFT code, and is taken to be the same in VASP."}, "notes": ["Only the nearest neighbours are listed, so longer bonds may be left out."], "caution": "Some of these results are doubtful; see the notes after them.", "structure": {"cell": {"a": 6.36, "b": 7.924, "c": 15.003, "beta": 106.88}, "sites": [["Nb", "4e", 0.1466, 0.0367, 0.2497], ["Nb", "4e", 0.3536, 0.7124, 0.2501], ["Si", "4e", 0.2499, 0.1255, 0.7503], ["Te", "4e", 0.0631, 0.2347, 0.881], ["Te", "4e", 0.1156, 0.733, 0.8808], ["Te", "4e", 0.3845, 0.5176, 0.6188], ["Te", "4e", 0.4362, 0.017, 0.6193]], "relaxed_in": "r²SCAN+rVV10", "starting_structure": "a calculated one from the Materials Project"}, "values": {"host_band_gap_eV": 0.36, "stable_charges": [1, 0], "further_charges_may_be_stable": true, "transition_levels": [{"charges": "+1/0", "above_valence_band_eV": null, "below_conduction_band_eV": null}]}, "ground_state": {"method": "r²SCAN+rVV10", "program": "our DFT code", "energy_above_hull_meV_per_atom": 0, "magnetic_order": "none"}, "notes_on_the_results": {"notes": ["Those differ slightly, which adds to the error of any difference between the runs, and can by itself fail a check.", "Charges from +1 to −1 were calculated, in a supercell of 56 atoms whose images lie 10.2 Å apart. There, at one mean-value k-point, away from Γ, VASP relaxed twelve defect structures with PBEsol, and then, with r²SCAN+rVV10, the best at each charge that the defect held. A relaxation stops, often at its first step in the second functional, once it is predicted to gain under 4 meV more in the first or 8 meV in the second, and that gain is counted. One that runs out of steps may have up to 50 meV left. The size correction (after Kumagai and Oba) uses a static permittivity of 9 to 23 by axis, from our DFT code's perturbation theory with r²SCAN. That functional gives this crystal a direct gap of only 0.41 eV, so the permittivity is a rough one, from a coarse k-mesh that avoids the points of high symmetry. Of three sites it is on the one that is lowest at a charge of +1, by 0.00 and 0.01 eV in PBEsol. Its other charges were started only there, and on another site its levels may differ. Of the four sites that Te has, only three were calculated.", "VASP then ran DD-RSH-CAM on three of the defect's structures and on the perfect cell, with the atoms held. Those are the states that were stable in r²SCAN or might become so, and the hybrid hasn't tested any other charge. The valence-band top is the perfect cell's highest level, moved by DD-RSH-CAM's own step from its k-point to the true top, and the gap of 0.4 eV is DD-RSH-CAM's by our DFT code. These values leave out spin–orbit coupling, which hardly changes the ground state's gap. The step from the perfect cell's highest filled level to the valence-band top is 0.35 eV, by two DD-RSH-CAM runs in our DFT code on r²SCAN+rVV10's structures: the perfect supercell at its one k-point, and the crystal's own cell on a k-mesh. Having only one k-point shifts that level, usually downwards through the exact exchange, and counting the step from it cancels that error. DD-RSH-CAM's share of exact exchange falls from 100% at short range to 6% at long range, which is the inverse of the crystal's electronic permittivity, and is half way between at 0.4 Å. Where a band edge is made of d levels whose shell isn't full, DD-RSH-CAM's gap can be far too wide: by 1 to 3 eV in the monoxides from MnO to NiO (Liu et al., 2020, J. Phys.: Condens. Matter 32, 015502). In our tests it is 0.7 eV too wide in TiO₂, whose shell is empty, and in LiCoO₂, whose cobalt has no moment, it is 6.5 eV where HSE06 gives 4.2.", "A carrier is widely spread in the hybrid. In so small a cell its exchange with itself and the size correction then make its level too deep, so that isn't settled.", "As the Fermi level rises through the gap, the defect's charge goes from +1 to 0. (+1/0) isn't settled, and came out 0.17 eV above the valence-band top and 0.19 eV below the conduction-band bottom. No negative state was found to be stable in the gap (though the crossing (0/−1) lies only 0.11 eV inside the conduction band).", "Counting from the valence-band top, the study from r²SCAN+rVV10's energies, in HSE06's gap of 0.4 eV, has (+1/0) at 0.24 eV. That puts (+1/0) 0.14 eV below HSE06's conduction-band bottom.", "At a charge of +1, it has 3 Nb at 2.72 to 2.87 Å, 1 Si at 2.83 Å and 1 Te at 3.27 Å, where Te had 1 Si at 2.71 Å, 3 Nb at 2.84 to 2.95 Å and 1 Te at 3.33 Å. At a charge of 0, with one unpaired electron and 57% of the atoms' spin on five Nb, it has 3 Nb at 2.72 to 2.88 Å, 1 Si at 2.85 Å and 1 Te at 3.27 Å, where Te had 1 Si at 2.71 Å, 3 Nb at 2.84 to 2.95 Å and 1 Te at 3.33 Å.", "At a charge of 0 a carrier has a wide orbital, which in so small a cell gains up to 0.10 eV too much by exchange with itself, so it may be bound that much less.", "At a charge of −1 the extra electrons spread widely from each of the search's usual starting structures that settled in PBEsol, whose conduction band lies too low. So four distorted starting structures were relaxed again at a k-point where that band lies 0.37 eV higher. None gave a settled structure with those electrons localised in the gap. A DX centre isn't ruled out.", "The remaining notes are on the crystal's structure and ground state.", "The ground state's band edges weren't searched for again with spin–orbit coupling, so its gap with that may be too wide.", "In r²SCAN+rVV10, a gap as narrow as this crystal's is often half the real one, or less."]}, "run_times": {"this_property": ["Our DFT code, r²SCAN DFPT permittivity and Born charges with their ground state (28 atoms, 60 k-points, 192-point k-mesh for the density and further k-points of its own for the field's response): 19 min on 32 vCPUs (AMD EPYC).", "Our DFT code, RPA@r²SCAN dielectric matrix at one q-point with its ground state (28 atoms, 2 k-points, 3,018 empty bands, 100 eV screening cutoff): 5.6 min on 16 vCPUs (AMD EPYC).", "Our DFT code, DD-RSH-CAM single point, 2 runs (28 atoms, 16 k-points): 5.2 to 5.5 min each on 32 vCPUs (AMD EPYC).", "Our DFT code, DD-RSH-CAM's screened stand-in single point with band energies, 3 runs (28 atoms, 16 k-points): from 5.7 min (bands at 3 k-points) to 11 min (bands at 8 k-points) on 32 vCPUs (AMD EPYC), summing to 27 min.", "Our DFT code, r²SCAN single point (28 atoms, 18 k-points): 20 s on 4 vCPUs (AMD EPYC).", "Our DFT code, r²SCAN single point (28 atoms, 60 k-points): 23 s on 16 vCPUs (AMD EPYC).", "Our DFT code, r²SCAN single point with band energies, 2 runs (28 atoms, 36 k-points): 29 s (bands at 26 k-points) and 50 s (bands at 92 k-points) on 16 vCPUs (AMD EPYC).", "Our DFT code, HSE06 single point with band energies, 3 runs (28 atoms, 16 k-points): from 5.5 min (bands at 3 k-points) to 8.8 min (bands at 9 k-points) on 32 vCPUs (AMD EPYC), summing to 23 min.", "Our DFT code, HSE06 single point (28 atoms, 16 k-points): 3.8 min on 32 vCPUs (AMD EPYC).", "Our DFT code, r²SCAN single point with band energies (28 atoms, 30 k-points, bands at 4 k-points): 14 s on 16 vCPUs (AMD EPYC).", "Our DFT code, r²SCAN DFPT permittivity and Born charges with their ground state (28 atoms, 18 k-points): 17 min on 16 vCPUs (AMD EPYC).", "Our DFT code, r²SCAN DFPT Γ-point phonons with their ground state (28 atoms, 18 k-points): 2.8 h on 16 vCPUs (AMD EPYC).", "pydefect, finite-size charge corrections, 14 runs: 2 to 4 s each on 4 vCPUs, summing to 42 s.", "Our DFT code, DD-RSH-CAM single point of the perfect supercell for the step to the valence-band top (56 atoms, 1 k-point): 40 s on 16 vCPUs (Intel Xeon).", "Our DFT code, DD-RSH-CAM single point with band edges for the step to the valence-band top (28 atoms, 32 k-points): 2.0 min on 16 vCPUs (Intel Xeon).", "Its runs, timed or not, include those on the perfect crystal, and the semilocal search for the defect's structures."]}}